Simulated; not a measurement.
{"formula": "YMnZn11", "space_group": "C2/m", "property": "altermagnetism and spin splitting", "method": {"name": "r²SCAN", "program": "dft", "known_error": "Its classing of a given order agreed with a second analysis for all 137 antiferromagnets in our tests, so it is as sure as the calculated order and structure."}, "notes": ["The remaining notes are on the crystal's structure and ground state.", "r²SCAN can give a metal moments that are too large, or that the real one lacks, and can choose the wrong order."], "values": {"is_altermagnet": false, "largest_spin_moment_within_a_sphere_μB": 3.61}, "structure": {"cell": {"a": 5.12, "b": 12.44, "c": 6.714, "beta": 112.01}, "sites": [["Y", "2a", 0, 0, 0], ["Mn", "2c", 0, 0, 0.5], ["Zn", "2d", 0, 0.5, 0.5], ["Zn", "4e", 0.25, 0.25, 0], ["Zn", "8j", 0.1102, 0.39, 0.2184], ["Zn", "8j", 0.1654, 0.176, 0.3541]], "relaxed_in": "r²SCAN", "starting_structure": "a calculated one from the Alexandria database"}, "ground_state": {"method": "r²SCAN", "program": "dft", "energy_above_hull_meV_per_atom": 28, "magnetic_order": "antiferromagnetic"}, "notes_on_the_results": {"notes": ["In the calculated order, spins are opposed in all of the Mn–Mn pairs at 5.12 Å and in 2/3 at 6.72 Å. The real crystal's pattern can be another.", "It isn't an altermagnet, since a translation takes one spin's atoms to the other's, which makes the two spins' bands the same at every k-point. None of the orders that were searched is one."]}}